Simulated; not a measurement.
{"series": "Ions by the loss of Me from HfMeX3, in the gas", "what_changes": "the ligand X", "about": "These values are gathered from the members' own records, and the series may have further members that aren't given here. A pair of members is compared in the methods that have both. The methods disagree on it if two put it in opposite orders, each by more than any stated margin, and it's otherwise too close to tell if one is within that margin. Signs are counted likewise. A percentage is null where the mean size is within the margin. Agreement between methods doesn't show that they're right.", "quantities": [{"quantity": "the threshold at 0 K of dissociative attachment, with the electron on what is lost, in eV", "methods_and_checks": ["A threshold is the least energy that an electron has to bring for the parts at rest, with no barrier or resonance calculated, and a negative one means that the step gives out energy. Single points in PySCF, in a triple-zeta basis with diffuse functions (quadruple zeta for CCSD(T)), on ωB97X-D3(BJ) structures, with a shared spin–orbit shift and, unless the value is vertical, zero-point energy. A member may never have been made. Each ion has the lowest form that any start reached. Other isomers weren't searched for, and may lie lower. Thresholds of attachment aren't checked against measurements."], "members": [{"member": "e⁻ + HfMeF3 → HfF3 + CH3⁻ (X = F)", "ωB97M-V": 3.45, "PBE0-D3(BJ)": 3.44, "r²SCAN-D4": 3.37, "B2GP-PLYP-D3(BJ)": 3.45, "CCSD(T)": 3.36}, {"member": "e⁻ + HfMeCl3 → HfCl3 + CH3⁻ (X = Cl)", "ωB97M-V": 3.36, "PBE0-D3(BJ)": 3.39, "r²SCAN-D4": 3.33, "B2GP-PLYP-D3(BJ)": 3.4, "CCSD(T)": 3.28}], "agreement": {"margin": 0.05, "all methods": {"on_each_member's_sign": {"agree": 2, "disagree": 0}, "on_each_pair's_order": {"agree": 0, "disagree": 0, "too_close_to_tell": 1}}, "PBE0-D3(BJ) against ωB97M-V": {"on_each_member's_sign": {"agree": 2, "disagree": 0}, "on_each_pair's_order": {"agree": 0, "disagree": 0, "too_close_to_tell": 1}, "mean_difference": 0.01, "mean_absolute_difference_as_percent_of_the_mean_size": 0.6, "mean_absolute_difference_in_changes_between_members_as_percent_of_their_mean_size": 44.4}, "r²SCAN-D4 against ωB97M-V": {"on_each_member's_sign": {"agree": 2, "disagree": 0}, "on_each_pair's_order": {"agree": 0, "disagree": 0, "too_close_to_tell": 1}, "mean_difference": -0.055, "mean_absolute_difference_as_percent_of_the_mean_size": 1.6, "mean_absolute_difference_in_changes_between_members_as_percent_of_their_mean_size": 55.6}, "B2GP-PLYP-D3(BJ) against ωB97M-V": {"on_each_member's_sign": {"agree": 2, "disagree": 0}, "on_each_pair's_order": {"agree": 0, "disagree": 0, "too_close_to_tell": 1}, "mean_difference": 0.02, "mean_absolute_difference_as_percent_of_the_mean_size": 0.6, "mean_absolute_difference_in_changes_between_members_as_percent_of_their_mean_size": 44.4}, "CCSD(T) against ωB97M-V": {"on_each_member's_sign": {"agree": 2, "disagree": 0}, "on_each_pair's_order": {"agree": 1, "disagree": 0}, "mean_difference": -0.085, "mean_absolute_difference_as_percent_of_the_mean_size": 2.5, "mean_absolute_difference_in_changes_between_members_as_percent_of_their_mean_size": 11.1}}}, {"quantity": "the threshold at 0 K of dissociative ionisation, in eV", "methods_and_checks": ["A threshold is the least energy that an electron has to bring for the parts at rest, with no barrier or resonance calculated, and a negative one means that the step gives out energy. Single points in PySCF, in a triple-zeta basis with diffuse functions (quadruple zeta for CCSD(T)), on ωB97X-D3(BJ) structures, with a shared spin–orbit shift and, unless the value is vertical, zero-point energy. A member may never have been made. Each ion has the lowest form that any start reached. Other isomers weren't searched for, and may lie lower. The check that follows covers only the members that are marked as within it. On 16 measured thresholds of dissociative ionisation (of halomethanes, three hydrides and three carbonyls), ωB97M-V is off by a mean of 0.25 eV (2.1%), which passes the limit of 3% that was set beforehand, as do its trends."], "members": [{"member": "e⁻ + HfMeF3 → HfF3⁺ + CH3 + 2 e⁻ (X = F)", "ωB97M-V": 11.5, "PBE0-D3(BJ)": 11.42, "r²SCAN-D4": 11.29, "B2GP-PLYP-D3(BJ)": 11.46, "CCSD(T)": 11.44}, {"member": "e⁻ + HfMeCl3 → HfCl3⁺ + CH3 + 2 e⁻ (X = Cl)", "ωB97M-V": 11.19, "PBE0-D3(BJ)": 11.06, "r²SCAN-D4": 10.97, "B2GP-PLYP-D3(BJ)": 11.11, "CCSD(T)": 11.14}], "agreement": {"margin": 0.05, "all methods": {"on_each_member's_sign": {"agree": 2, "disagree": 0}, "on_each_pair's_order": {"agree": 1, "disagree": 0}}, "PBE0-D3(BJ) against ωB97M-V": {"on_each_member's_sign": {"agree": 2, "disagree": 0}, "on_each_pair's_order": {"agree": 1, "disagree": 0}, "mean_difference": -0.105, "mean_absolute_difference_as_percent_of_the_mean_size": 0.9, "mean_absolute_difference_in_changes_between_members_as_percent_of_their_mean_size": 16.1}, "r²SCAN-D4 against ωB97M-V": {"on_each_member's_sign": {"agree": 2, "disagree": 0}, "on_each_pair's_order": {"agree": 1, "disagree": 0}, "mean_difference": -0.215, "mean_absolute_difference_as_percent_of_the_mean_size": 1.9, "mean_absolute_difference_in_changes_between_members_as_percent_of_their_mean_size": 3.2}, "B2GP-PLYP-D3(BJ) against ωB97M-V": {"on_each_member's_sign": {"agree": 2, "disagree": 0}, "on_each_pair's_order": {"agree": 1, "disagree": 0}, "mean_difference": -0.06, "mean_absolute_difference_as_percent_of_the_mean_size": 0.5, "mean_absolute_difference_in_changes_between_members_as_percent_of_their_mean_size": 12.9}, "CCSD(T) against ωB97M-V": {"on_each_member's_sign": {"agree": 2, "disagree": 0}, "on_each_pair's_order": {"agree": 1, "disagree": 0}, "mean_difference": -0.055, "mean_absolute_difference_as_percent_of_the_mean_size": 0.5, "mean_absolute_difference_in_changes_between_members_as_percent_of_their_mean_size": 3.2}}}, {"quantity": "the threshold at 0 K of dissociative attachment, with the electron on what remains, in eV", "methods_and_checks": ["A threshold is the least energy that an electron has to bring for the parts at rest, with no barrier or resonance calculated, and a negative one means that the step gives out energy. Single points in PySCF, in a triple-zeta basis with diffuse functions (quadruple zeta for CCSD(T)), on ωB97X-D3(BJ) structures, with a shared spin–orbit shift and, unless the value is vertical, zero-point energy. A member may never have been made. Each ion has the lowest form that any start reached. Other isomers weren't searched for, and may lie lower. Thresholds of attachment aren't checked against measurements."], "members": [{"member": "e⁻ + HfMeF3 → HfF3⁻ + CH3 (X = F)", "ωB97M-V": 2.26, "PBE0-D3(BJ)": 2.24, "r²SCAN-D4": 2.22, "B2GP-PLYP-D3(BJ)": 2.18, "CCSD(T)": 2.09}, {"member": "e⁻ + HfMeCl3 → HfCl3⁻ + CH3 (X = Cl)", "ωB97M-V": 2.07, "PBE0-D3(BJ)": 2.12, "r²SCAN-D4": 2.09, "B2GP-PLYP-D3(BJ)": 2.03, "CCSD(T)": 1.89}], "agreement": {"margin": 0.05, "all methods": {"on_each_member's_sign": {"agree": 2, "disagree": 0}, "on_each_pair's_order": {"agree": 1, "disagree": 0}}, "PBE0-D3(BJ) against ωB97M-V": {"on_each_member's_sign": {"agree": 2, "disagree": 0}, "on_each_pair's_order": {"agree": 1, "disagree": 0}, "mean_difference": 0.015, "mean_absolute_difference_as_percent_of_the_mean_size": 1.6, "mean_absolute_difference_in_changes_between_members_as_percent_of_their_mean_size": 36.8}, "r²SCAN-D4 against ωB97M-V": {"on_each_member's_sign": {"agree": 2, "disagree": 0}, "on_each_pair's_order": {"agree": 1, "disagree": 0}, "mean_difference": -0.01, "mean_absolute_difference_as_percent_of_the_mean_size": 1.4, "mean_absolute_difference_in_changes_between_members_as_percent_of_their_mean_size": 31.6}, "B2GP-PLYP-D3(BJ) against ωB97M-V": {"on_each_member's_sign": {"agree": 2, "disagree": 0}, "on_each_pair's_order": {"agree": 1, "disagree": 0}, "mean_difference": -0.06, "mean_absolute_difference_as_percent_of_the_mean_size": 2.8, "mean_absolute_difference_in_changes_between_members_as_percent_of_their_mean_size": 21.1}, "CCSD(T) against ωB97M-V": {"on_each_member's_sign": {"agree": 2, "disagree": 0}, "on_each_pair's_order": {"agree": 1, "disagree": 0}, "mean_difference": -0.175, "mean_absolute_difference_as_percent_of_the_mean_size": 8.1, "mean_absolute_difference_in_changes_between_members_as_percent_of_their_mean_size": 5.3}}}]}